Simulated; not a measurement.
{"series": "A film of a wurtzite-type crystal (0001), 8 cation planes thick, at the polar bulk's lattice, between RhAl(110) electrodes", "what_changes": "the film", "about": "These values are gathered from the members' own records, and the series may have further members that aren't given here. A pair of members is compared in the methods that have both. The methods disagree on it if two put it in opposite orders, each by more than any stated margin, and it's otherwise too close to tell if one is within that margin. Signs are counted likewise. A percentage is null where the mean size is within the margin. Agreement between methods doesn't show that they're right.", "quantities": [{"quantity": "the electron barrier at the top electrode, with the polarisation pointing towards it, with HSE06's band edges, in eV", "methods_and_checks": ["Each is a shorted, periodic stack at 0 K, relaxed in r²SCAN+rVV10 in VASP from one domain, with interfaces that the learned potential PET-MAD proposed. The other methods are single points on that structure. The electrodes are strained onto the film, by amounts and in cells that can differ between members. An alloy is one ordered arrangement. A stack with an electrode of pure Fe, Co or Ni has collinear spin, and any other has no spin, even if it's magnetic. A barrier is the distance from the Fermi level to the film's band edge, extrapolated to its outermost cations along the straight line of the electrostatic potential at its middle's atoms, whose slope is the field. In a polar (001) fluorite that line is fitted with a tail from each face, which falls to 31% a plane, so its field is the one that the middle would have without the faces' distortions. The values with HSE06's edges are r²SCAN+rVV10's, moved by HSE06's shift of the edge in the film's bulk, so for one bulk their changes are r²SCAN+rVV10's own. These ideal interfaces miss our marks against measured ones, which are rough, oxidised and full of defects. Our 52 barriers with HSE06's edges are a mean of 0.6 eV (28%) off, counting three that we couldn't calculate as wholly wrong, and their changes between electrodes 0.47 eV (94%), with 71% of signs right. In GaN the Fermi level always came out too near the valence band, by up to 1.2 eV. In our own tests, HSE06 in the whole stack differed from its edges alone by a mean of 0.15 eV, and by up to 0.7 (25%). An electrode twice as thick moved two stacks' barriers by up to 0.07 eV (3%), and Quantum ESPRESSO matched VASP's PBEsol barriers to a mean of 0.01 eV (under 1%). Faces of nearly the same energy can have very different barriers, and the search can miss a lower one. Between HfO₂, Hf₀.₅Zr₀.₅O₂ and ZrO₂ on one electrode, beyond the usual shift between those films, 30% of the barriers differed by over 0.25 eV (14% of their mean), and the worst by 2.5 eV, which can reverse the change on switching. So such a difference may come from the face that was found, and not from the film or electrode."], "members": [{"member": "AlN", "note": "Its cell has 83 Å², with an electrode strained by up to 6%. It has doubts on the k-mesh.", "HSE06's edges on r²SCAN+rVV10's line-up": 3.07}, {"member": "GaN", "note": "Its cell has 44 Å², with an electrode strained by up to 7%. It has doubts on the k-mesh.", "HSE06's edges on r²SCAN+rVV10's line-up": 1.72}, {"member": "ZnO", "note": "Its cell has 45 Å², with an electrode strained by up to 6%. It has doubts on the k-mesh. ", "HSE06's edges on r²SCAN+rVV10's line-up": 0.67}]}, {"quantity": "the electron barrier at the top electrode, with the polarisation pointing towards it, in eV", "methods_and_checks": ["Each is a shorted, periodic stack at 0 K, relaxed in r²SCAN+rVV10 in VASP from one domain, with interfaces that the learned potential PET-MAD proposed. The other methods are single points on that structure. The electrodes are strained onto the film, by amounts and in cells that can differ between members. An alloy is one ordered arrangement. A stack with an electrode of pure Fe, Co or Ni has collinear spin, and any other has no spin, even if it's magnetic. A barrier is the distance from the Fermi level to the film's band edge, extrapolated to its outermost cations along the straight line of the electrostatic potential at its middle's atoms, whose slope is the field. In a polar (001) fluorite that line is fitted with a tail from each face, which falls to 31% a plane, so its field is the one that the middle would have without the faces' distortions. These ideal interfaces miss our marks against measured ones, which are rough, oxidised and full of defects. Our 52 barriers with HSE06's edges are a mean of 0.6 eV (28%) off, counting three that we couldn't calculate as wholly wrong, and their changes between electrodes 0.47 eV (94%), with 71% of signs right. In GaN the Fermi level always came out too near the valence band, by up to 1.2 eV. In our own tests, HSE06 in the whole stack differed from its edges alone by a mean of 0.15 eV, and by up to 0.7 (25%). An electrode twice as thick moved two stacks' barriers by up to 0.07 eV (3%), and Quantum ESPRESSO matched VASP's PBEsol barriers to a mean of 0.01 eV (under 1%). Faces of nearly the same energy can have very different barriers, and the search can miss a lower one. Between HfO₂, Hf₀.₅Zr₀.₅O₂ and ZrO₂ on one electrode, beyond the usual shift between those films, 30% of the barriers differed by over 0.25 eV (14% of their mean), and the worst by 2.5 eV, which can reverse the change on switching. So such a difference may come from the face that was found, and not from the film or electrode."]}, {"quantity": "the electron barrier at the top electrode, with the polarisation pointing away from it, with HSE06's band edges, in eV", "methods_and_checks": ["Each is a shorted, periodic stack at 0 K, relaxed in r²SCAN+rVV10 in VASP from one domain, with interfaces that the learned potential PET-MAD proposed. The other methods are single points on that structure. The electrodes are strained onto the film, by amounts and in cells that can differ between members. An alloy is one ordered arrangement. A stack with an electrode of pure Fe, Co or Ni has collinear spin, and any other has no spin, even if it's magnetic. A barrier is the distance from the Fermi level to the film's band edge, extrapolated to its outermost cations along the straight line of the electrostatic potential at its middle's atoms, whose slope is the field. In a polar (001) fluorite that line is fitted with a tail from each face, which falls to 31% a plane, so its field is the one that the middle would have without the faces' distortions. The values with HSE06's edges are r²SCAN+rVV10's, moved by HSE06's shift of the edge in the film's bulk, so for one bulk their changes are r²SCAN+rVV10's own. These ideal interfaces miss our marks against measured ones, which are rough, oxidised and full of defects. Our 52 barriers with HSE06's edges are a mean of 0.6 eV (28%) off, counting three that we couldn't calculate as wholly wrong, and their changes between electrodes 0.47 eV (94%), with 71% of signs right. In GaN the Fermi level always came out too near the valence band, by up to 1.2 eV. In our own tests, HSE06 in the whole stack differed from its edges alone by a mean of 0.15 eV, and by up to 0.7 (25%). An electrode twice as thick moved two stacks' barriers by up to 0.07 eV (3%), and Quantum ESPRESSO matched VASP's PBEsol barriers to a mean of 0.01 eV (under 1%). Faces of nearly the same energy can have very different barriers, and the search can miss a lower one. Between HfO₂, Hf₀.₅Zr₀.₅O₂ and ZrO₂ on one electrode, beyond the usual shift between those films, 30% of the barriers differed by over 0.25 eV (14% of their mean), and the worst by 2.5 eV, which can reverse the change on switching. So such a difference may come from the face that was found, and not from the film or electrode."], "members": [{"member": "AlN", "note": "Its cell has 83 Å², with an electrode strained by up to 6%. It has doubts on the k-mesh.", "HSE06's edges on r²SCAN+rVV10's line-up": 3.21}, {"member": "GaN", "note": "Its cell has 44 Å², with an electrode strained by up to 7%. It has doubts on the k-mesh.", "HSE06's edges on r²SCAN+rVV10's line-up": 0.94}, {"member": "ZnO", "note": "Its cell has 45 Å², with an electrode strained by up to 6%. It has doubts on the k-mesh. ", "HSE06's edges on r²SCAN+rVV10's line-up": -0.55}]}, {"quantity": "the electron barrier at the top electrode, with the polarisation pointing away from it, in eV", "methods_and_checks": ["Each is a shorted, periodic stack at 0 K, relaxed in r²SCAN+rVV10 in VASP from one domain, with interfaces that the learned potential PET-MAD proposed. The other methods are single points on that structure. The electrodes are strained onto the film, by amounts and in cells that can differ between members. An alloy is one ordered arrangement. A stack with an electrode of pure Fe, Co or Ni has collinear spin, and any other has no spin, even if it's magnetic. A barrier is the distance from the Fermi level to the film's band edge, extrapolated to its outermost cations along the straight line of the electrostatic potential at its middle's atoms, whose slope is the field. In a polar (001) fluorite that line is fitted with a tail from each face, which falls to 31% a plane, so its field is the one that the middle would have without the faces' distortions. These ideal interfaces miss our marks against measured ones, which are rough, oxidised and full of defects. Our 52 barriers with HSE06's edges are a mean of 0.6 eV (28%) off, counting three that we couldn't calculate as wholly wrong, and their changes between electrodes 0.47 eV (94%), with 71% of signs right. In GaN the Fermi level always came out too near the valence band, by up to 1.2 eV. In our own tests, HSE06 in the whole stack differed from its edges alone by a mean of 0.15 eV, and by up to 0.7 (25%). An electrode twice as thick moved two stacks' barriers by up to 0.07 eV (3%), and Quantum ESPRESSO matched VASP's PBEsol barriers to a mean of 0.01 eV (under 1%). Faces of nearly the same energy can have very different barriers, and the search can miss a lower one. Between HfO₂, Hf₀.₅Zr₀.₅O₂ and ZrO₂ on one electrode, beyond the usual shift between those films, 30% of the barriers differed by over 0.25 eV (14% of their mean), and the worst by 2.5 eV, which can reverse the change on switching. So such a difference may come from the face that was found, and not from the film or electrode."]}, {"quantity": "the upward polarisation in the film's middle, as a share of the bulk's at the same strain, after relaxing from the upward state", "methods_and_checks": ["Each is a shorted, periodic stack at 0 K, relaxed in r²SCAN+rVV10 in VASP from one domain, with interfaces that the learned potential PET-MAD proposed. The other methods are single points on that structure. The electrodes are strained onto the film, by amounts and in cells that can differ between members. An alloy is one ordered arrangement. A stack with an electrode of pure Fe, Co or Ni has collinear spin, and any other has no spin, even if it's magnetic. The barriers' changes on switching also miss our mark. Eight are a mean of 0.7 eV (130%) from measured ones, which is worse than guessing no change. SrRuO₃'s screening length on BaTiO₃ is 2.1 and 3.4 times two measured ones. An electrode twice as thick moved two stacks' changes by 0.05 eV (14 and 10%). Faces of nearly the same energy can have very different barriers, and the search can miss a lower one. Between HfO₂, Hf₀.₅Zr₀.₅O₂ and ZrO₂ on one electrode, beyond the usual shift between those films, 30% of the barriers differed by over 0.25 eV (14% of their mean), and the worst by 2.5 eV, which can reverse the change on switching. So such a difference may come from the face that was found, and not from the film or electrode."], "members": [{"member": "AlN", "note": "Its cell has 83 Å², with an electrode strained by up to 6%. It has doubts on the k-mesh.", "r²SCAN+rVV10": 1.0}, {"member": "GaN", "note": "Its cell has 44 Å², with an electrode strained by up to 7%. It has doubts on the k-mesh.", "r²SCAN+rVV10": 1.01}, {"member": "ZnO", "note": "Its cell has 45 Å², with an electrode strained by up to 6%. It has doubts on the k-mesh. ", "r²SCAN+rVV10": 1.03}]}, {"quantity": "the top electrode's electron barrier with the polarisation pointing away from it, less that with it pointing towards it, in eV", "methods_and_checks": ["Each is a shorted, periodic stack at 0 K, relaxed in r²SCAN+rVV10 in VASP from one domain, with interfaces that the learned potential PET-MAD proposed. The other methods are single points on that structure. The electrodes are strained onto the film, by amounts and in cells that can differ between members. An alloy is one ordered arrangement. A stack with an electrode of pure Fe, Co or Ni has collinear spin, and any other has no spin, even if it's magnetic. A barrier is the distance from the Fermi level to the film's band edge, extrapolated to its outermost cations along the straight line of the electrostatic potential at its middle's atoms, whose slope is the field. In a polar (001) fluorite that line is fitted with a tail from each face, which falls to 31% a plane, so its field is the one that the middle would have without the faces' distortions. A cubic electrode on a perovskite starts from one registry in both polarities, and otherwise each polarity has its own lowest interfaces. A change in their bonding can outweigh the imperfect screening, and reverse the sign. The barriers' changes on switching also miss our mark. Eight are a mean of 0.7 eV (130%) from measured ones, which is worse than guessing no change. SrRuO₃'s screening length on BaTiO₃ is 2.1 and 3.4 times two measured ones. An electrode twice as thick moved two stacks' changes by 0.05 eV (14 and 10%). Faces of nearly the same energy can have very different barriers, and the search can miss a lower one. Between HfO₂, Hf₀.₅Zr₀.₅O₂ and ZrO₂ on one electrode, beyond the usual shift between those films, 30% of the barriers differed by over 0.25 eV (14% of their mean), and the worst by 2.5 eV, which can reverse the change on switching. So such a difference may come from the face that was found, and not from the film or electrode."]}, {"quantity": "the top electrode's effective screening length, in Å", "methods_and_checks": ["Each is a shorted, periodic stack at 0 K, relaxed in r²SCAN+rVV10 in VASP from one domain, with interfaces that the learned potential PET-MAD proposed. The other methods are single points on that structure. The electrodes are strained onto the film, by amounts and in cells that can differ between members. An alloy is one ordered arrangement. A stack with an electrode of pure Fe, Co or Ni has collinear spin, and any other has no spin, even if it's magnetic. A barrier is the distance from the Fermi level to the film's band edge, extrapolated to its outermost cations along the straight line of the electrostatic potential at its middle's atoms, whose slope is the field. In a polar (001) fluorite that line is fitted with a tail from each face, which falls to 31% a plane, so its field is the one that the middle would have without the faces' distortions. The effective screening length is ε₀ times the barrier's change on switching, over the displacement field's. A cubic electrode on a perovskite starts from one registry in both polarities, and otherwise each polarity has its own lowest interfaces. A change in their bonding can outweigh the imperfect screening, and reverse the sign. The barriers' changes on switching also miss our mark. Eight are a mean of 0.7 eV (130%) from measured ones, which is worse than guessing no change. SrRuO₃'s screening length on BaTiO₃ is 2.1 and 3.4 times two measured ones. An electrode twice as thick moved two stacks' changes by 0.05 eV (14 and 10%). Faces of nearly the same energy can have very different barriers, and the search can miss a lower one. Between HfO₂, Hf₀.₅Zr₀.₅O₂ and ZrO₂ on one electrode, beyond the usual shift between those films, 30% of the barriers differed by over 0.25 eV (14% of their mean), and the worst by 2.5 eV, which can reverse the change on switching. So such a difference may come from the face that was found, and not from the film or electrode."]}, {"quantity": "the field along the polarisation, in MV/cm", "methods_and_checks": ["Each is a shorted, periodic stack at 0 K, relaxed in r²SCAN+rVV10 in VASP from one domain, with interfaces that the learned potential PET-MAD proposed. The other methods are single points on that structure. The electrodes are strained onto the film, by amounts and in cells that can differ between members. An alloy is one ordered arrangement. A stack with an electrode of pure Fe, Co or Ni has collinear spin, and any other has no spin, even if it's magnetic. A barrier is the distance from the Fermi level to the film's band edge, extrapolated to its outermost cations along the straight line of the electrostatic potential at its middle's atoms, whose slope is the field. In a polar (001) fluorite that line is fitted with a tail from each face, which falls to 31% a plane, so its field is the one that the middle would have without the faces' distortions. A cubic electrode on a perovskite starts from one registry in both polarities, and otherwise each polarity has its own lowest interfaces. A change in their bonding can outweigh the imperfect screening, and reverse the sign. The barriers' changes on switching also miss our mark. Eight are a mean of 0.7 eV (130%) from measured ones, which is worse than guessing no change. SrRuO₃'s screening length on BaTiO₃ is 2.1 and 3.4 times two measured ones. An electrode twice as thick moved two stacks' changes by 0.05 eV (14 and 10%). Faces of nearly the same energy can have very different barriers, and the search can miss a lower one. Between HfO₂, Hf₀.₅Zr₀.₅O₂ and ZrO₂ on one electrode, beyond the usual shift between those films, 30% of the barriers differed by over 0.25 eV (14% of their mean), and the worst by 2.5 eV, which can reverse the change on switching. So such a difference may come from the face that was found, and not from the film or electrode."]}]}